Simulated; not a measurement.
{"material": "amorphous Zn₄₆Ga₃₅Sn₁₉ oxide", "nominal_atomic_percent": {"Ga": 14.8, "O": 57.72, "Sn": 8.03, "Zn": 19.45}, "how_its_cells_were_made": "The learned potential PET-MAD-S 1.6 cooled 6 melts of about 99 atoms (starting temperature 3000 to 3900 K) at 67 to 210 K/ps, with its pressure corrected to DFT's, to 45% of their starting temperature, and then to 300 K in a few ps. VASP, in r²SCAN+rVV10 without spin, then relaxed each glass's atoms and volume at 0 K. Springs kept the hot anions from pairing. So fast a quench leaves more disorder than a real glass has, and the composition may really crystallise or unmix.", "cell": "Number 3 of 6. One cell's values scatter about the glass's.", "atoms_in_the_cell": {"Ga": 14, "O": 56, "Sn": 8, "Zn": 19}, "structure": {"method": "A learned potential's quench, last relaxed in r²SCAN+rVV10 by our DFT code.", "cubic_cell_side_angstrom": 10.498, "positions_angstrom": {"Ga": [[5.62, 4.99, 4.35], [1.5, 9.39, 4.63], [2.33, 1.41, 7.24], [8.81, 5.04, 5.53], [9.27, 7.97, 5.64], [7.32, 10.36, 5.36], [8.92, 9.01, 0.05], [2.94, 1.54, 1.57], [5.05, 10.1, 7.22], [4.46, 6.15, 1.32], [7.08, 8.34, 8.44], [7.81, 1.06, 8.38], [3.95, 7.92, 4.86], [4.17, 7.52, 8.19]], "O": [[0.46, 5.06, 9.35], [3.41, 9.52, 3.88], [7.95, 0.8, 3.8], [2.32, 0.19, 5.77], [5.93, 6.77, 8.04], [8.13, 9.84, 9.1], [9.9, 6.41, 4.82], [6.07, 7.02, 1.06], [8.41, 7.36, 9.84], [4.18, 2.48, 0.33], [7.03, 1.99, 9.8], [2.73, 8.15, 9.33], [1.21, 4.72, 3.11], [9.45, 3.81, 4.22], [7.12, 2.67, 1.91], [9.57, 2.25, 9.07], [5.29, 9.05, 8.96], [0.53, 7.02, 1.88], [8.01, 6.27, 2.66], [0.93, 0.38, 8.24], [3.68, 0.58, 8.26], [3.44, 5.35, 0.02], [0.67, 9.86, 3.07], [5.91, 9.59, 2.18], [8.52, 9.01, 1.79], [7.84, 4.77, 9.58], [7.96, 8.71, 4.52], [0.23, 9.45, 10.38], [5.43, 0.39, 5.35], [0.64, 2.22, 6.2], [0.43, 7.31, 7.81], [4.23, 5.52, 5.41], [9.29, 4.58, 7.2], [6.67, 9.14, 6.74], [6.15, 3.2, 4.6], [9.42, 1.24, 1.06], [2.82, 10.24, 0.99], [3.01, 6.08, 7.77], [4.94, 4.88, 2.61], [4.53, 1.47, 2.69], [2.29, 3.13, 8.2], [6.07, 1.17, 7.69], [2.1, 7.52, 4.79], [5.1, 3.71, 7.83], [3.59, 2.47, 5.93], [1.57, 2.24, 0.48], [5.56, 7.39, 4.15], [1.59, 4.64, 5.94], [4.06, 8.53, 6.6], [0.03, 9.27, 5.82], [3.34, 7.41, 2.04], [8.38, 0.88, 6.58], [9.27, 4.48, 1.22], [2.14, 1.99, 3.42], [8.39, 7.3, 7.17], [7.09, 5.54, 5.38]], "Sn": [[9.43, 6.09, 8.56], [3.69, 0.99, 4.47], [0.31, 1.01, 10.11], [7.0, 8.01, 2.74], [8.43, 2.95, 0.3], [3.42, 4.35, 6.83], [9.9, 5.62, 2.73], [1.04, 3.31, 4.53]], "Zn": [[1.23, 8.8, 1.54], [7.84, 2.76, 3.78], [3.68, 9.84, 9.8], [5.75, 2.42, 6.26], [2.07, 6.45, 3.07], [0.32, 3.53, 7.88], [9.41, 0.02, 2.75], [5.24, 3.2, 1.81], [1.12, 8.94, 8.49], [6.52, 0.83, 2.33], [6.35, 4.95, 8.43], [7.65, 5.93, 0.68], [2.7, 3.63, 10.08], [6.49, 7.27, 6.01], [10.23, 0.54, 6.5], [1.45, 6.55, 6.36], [1.97, 6.27, 9.54], [4.09, 9.18, 2.08], [5.09, 2.06, 9.16]]}}, "density": {"method": "The volume that VASP's r²SCAN+rVV10 gave after the learned potential's quench.", "known_error": "It was 4% from the measured density (root mean square) in 45 oxide glasses and dense films.", "g_per_cm3": 5.83}, "thermal_conductivity": {"method": "Calculated by the harmonic theory of Allen and Feldman, in r²SCAN+rVV10 without spin, by our plane-wave PAW DFT code. That relaxed the cell's atoms again at its volume, to 0.003 eV/Å, and found its force constants by perturbation theory, at 500 eV and Γ. They were interpolated to 4×4×4 wavevectors, with the long-ranged forces of the Born charges. A mode's diffusivity sums its couplings to the others by the heat flux, and we gave that sum's delta function a Gaussian's standard deviation of 1 meV, which is four spacings of the lower half of the modes. The modes have Bose–Einstein statistics, and the structure is frozen at every temperature. Anharmonicity, the long free paths of sound waves, any electrons' heat and a film's interfaces are left out.", "known_error": "It usually reads low, and it failed its check on films. For about 55 bulk oxide glasses at room temperature, it gave a median 0.8 of the measured value, and 0.65 to 1.1 for eight in ten. About a quarter of those were measured as diffusivities, which we multiplied by our own heat capacities. For 19 oxide and nitride films the median was 0.8 too, but that range was 0.5 to 1.6, and it predicted the changes between one laboratory's films no better than assuming none. In–Zn and In–Ga–Zn oxides read 0.45 to 0.75, and no oxide of Hf or Zr could be checked. Other temperatures are nearly unchecked, and the cold values can be much lower still, as Si₃N₄'s was at 100 K.", "at_300_k_w_per_m_k": 0.858, "along_x_y_and_z_at_300_k_w_per_m_k": [0.857, 0.916, 0.8], "by_temperature_w_per_m_k": {"100 K": 0.48, "150 K": 0.634, "200 K": 0.737, "250 K": 0.808, "300 K": 0.858, "400 K": 0.918, "500 K": 0.951, "600 K": 0.97}}, "dielectric_response": {"method": "Perturbation theory in r²SCAN+rVV10 by our DFT code, on a shifted 2×2×2 mesh, with the ions' part from the harmonic modes at Γ. One soft mode can dominate that part in a cell.", "known_error": "These weren't themselves checked against measurements. In 356 oxide cells both constants were a median 2% above those of a method in VASP, whose static constant erred by about 25% against measured oxides. That one was 1.6 to 1.8 times too high for five of nine films with much La or Zr, and only 0.4 to 0.6 of the four highest measured constants, those of Nb₂O₅, SrTa₂O₆, LaLuO₃ and a bismuth borate.", "electronic_dielectric_constant": 4.03, "static_dielectric_constant": 14.3, "mean_born_charges_e": {"Ga": 3.01, "O": -2.05, "Sn": 3.99, "Zn": 2.14}}, "notes_on_the_results": {"remarks": ["1 of the 6 melts showed Bragg peaks at first, and ended amorphous only when cooled again, faster."]}, "run_times": ["r²SCAN+rVV10 relaxation, perturbation theory with a field and Allen–Feldman sums in our DFT code (97 atoms): 492 s on 16 vCPUs (AMD EPYC)."]}